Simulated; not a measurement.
{"formula": "Hf2TiC3", "space_group": "Pnma", "property": "optical response and colour of a metal", "method": {"name": "r²SCAN", "program": "dft", "known_error": "In our tests on 21 metals, its reflectance near 633 nm missed the measured one by 4 percentage points in the median, but by 19 to 28 in copper, TiN and AuAl₂, and in an earlier test by 38 in VN."}, "notes": ["The spectrum is that of independent particles, without local fields or spin–orbit coupling. The free electrons' damping isn't calculated, but taken as 0.1 eV. The transitions between bands are smeared by 0.1 eV, and their lifetimes, which would smooth peaks and dips, are left out.", "A reflectance is a flat surface's at normal incidence, and the colour is that of its mirror reflection in daylight. They and ε are means over polarisations. The film is free-standing and has that mean ε, and the sunlight is AM1.5G. The sphere is far smaller than the wavelength, and a value for a range is a mean over photon energy.", "The lowest plasmon is taken as the first energy at which ε₁ rises through zero with an ε₂ under 2, or under 5 if that zero is sharp. The strongest peak of energy loss can lie far higher. Over 8 eV ε₁ often grazes zero, so the plasmon can be many eV wide, and another zero could have counted. Its energy hasn't been tested against measurement."], "structure": {"cell": {"a": 6.429, "b": 4.558, "c": 9.643}, "sites": [["Hf", "4c", 0.1248, 0.25, 0.2499], ["Hf", "4c", 0.1273, 0.25, 0.5836], ["Ti", "4c", 0.1223, 0.25, 0.9182], ["C", "4c", 0.37, 0.25, 0.0808], ["C", "4c", 0.3761, 0.25, 0.7499], ["C", "4c", 0.3809, 0.25, 0.4198]], "relaxed_in": "r²SCAN", "starting_structure": "a calculated one from the Alexandria database"}, "values": {"unscreened_plasma_energy_of_free_electrons_eV": 3.37, "least_unscreened_plasma_energy_over_polarisations_eV": 3.29, "polarisation_of_plasmon_and_onset": "none, as they are those of the mean ε", "lowest_plasmon_eV": 16.57, "interband_onset_eV": null, "reflectance_percent": {"450 nm": 43, "550 nm": 44, "633 nm": 46, "650 nm": 46}, "permittivity_at_633_nm": {"ε1": 4.7, "ε2": 16}, "interband_ε2": {"0.5 eV": 30, "0.75 eV": 32, "1 eV": 25, "1.25 eV": 21, "1.5 eV": 18, "2 eV": 15, "3 eV": 13, "5 eV": 8.7}, "colour_CIELAB": {"L*": 72, "a*": 1, "b*": 2, "C*": 2}, "sunlight_absorbed_by_an_opaque_piece_percent": 51, "daylight_through_a_10_nm_film_percent": 30, "width_of_hyperbolic_range_eV": 0.0, "absorption_of_a_small_sphere_in_water_um2_per_um3": {"400 to 700 nm": 14, "700 to 1350 nm": 6.5}, "mean_interband_ε2_from_800_to_2500_nm": 25}, "ground_state": {"method": "r²SCAN", "program": "dft", "energy_above_hull_meV_per_atom": 51, "magnetic_order": "none"}, "notes_on_the_results": {"notes": ["The free electrons' plasma energy is 3.37 eV (3.4 along a, 3.3 along b and 3.4 along c). The mean ε₁ first rises through zero at 1.01 eV, but with an ε₂ of 26 that is too damped to count as a plasmon. The lowest zero that is sharp, or has little loss, is the plasmon at 16.57 eV.", "The mean ε₂ of the transitions between bands is already over 1 at 0.3 eV, the lowest energy that is looked at, so no onset is given. A clear window, in which it stays under 1 just above the plasmon, is looked for only where the plasmon lies under 5 eV.", "The absorption of a small sphere of it in water has no strong, clear peak between 0.5 and 5 eV, but rises to 46 μm² per μm³ by 5 eV. The sphere's plasmon needs ε₁ near −3.5 and a small ε₂.", "From 7.06 eV to 7.90 eV, ε₁ is negative for one polarisation and positive for another. But to count as hyperbolic it has to be larger in size than ε₂ in both, and no such range is 0.05 eV wide. Within that stretch it comes nearest at 7.21 eV, where ε is 0.54 + 6.9i along a, −0.57 + 7.3i along b and −0.15 + 6.9i along c."]}, "run_times": {"this_property": ["r²SCAN single point with independent-particle optics (24 atoms, 210 k-points, 105-point k-mesh for the optics, 305 bands, k·p interpolation between the k-points): 1.9 min on 16 vCPUs (Intel Xeon)."]}}